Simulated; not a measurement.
{"formula": "Mg30CdZnO32", "space_group": "P4/mmm", "property": "elastic stiffness", "method": {"name": "r²SCAN, from the stresses under strains of about 1% with the atoms relaxed, at 0 K", "program": "dft", "known_error": "In our tests of r²SCAN on semiconductors and insulators without moments, the bulk modulus was typically 6% from the measured one (167 crystals), and the shear modulus 4%, mostly too high (57)."}, "notes": ["The constants are the independent ones, in Voigt's notation, with x along a and y in the plane of a and b.", "The first three moduli are a polycrystal's, as Hill's means of Reuss's and Voigt's bounds, and they give the sound speeds and the Debye temperature. The hydrostatic bulk modulus is a single crystal's, in the limit of zero pressure. The minimum conductivity is Cahill's estimate of what vibrations alone would carry in the same solid fully disordered, at high temperature, and isn't the crystal's.", "An elastically stable crystal can still have unstable vibrations.", "The remaining notes are on the crystal's structure and ground state.", "The gap in r²SCAN is typically 20 to 30% too narrow, by our tests."], "values": {"bulk_modulus_GPa": 167, "shear_modulus_GPa": 127, "young_modulus_GPa": 303, "poisson_ratio": 0.2, "elastically_stable": true, "elastic_constants_GPa": {"C11": 302, "C12": 99.1, "C13": 98.9, "C33": 301, "C44": 147, "C66": 148}, "density_g_per_cm3": 3.9, "hydrostatic_bulk_modulus_GPa": 167, "bulk_modulus_bounds_GPa": [167, 167], "shear_modulus_bounds_GPa": [125, 129], "universal_anisotropy_index": 0.17, "bulk_over_shear_modulus": 1.31, "young_moduli_along_x_y_z_GPa": [253, 253, 253], "linear_compressibilities_along_x_y_z_per_TPa": [2.0, 2.0, 2.01], "longitudinal_sound_speed_km_per_s": 9.28, "transverse_sound_speed_km_per_s": 5.71, "mean_sound_speed_km_per_s": 6.3, "debye_temperature_K": 887, "minimum_lattice_thermal_conductivity_W_per_m_K": 2.6}, "structure": {"cell": {"a": 8.455, "c": 8.458}, "sites": [["Mg", "1a", 0, 0, 0], ["Mg", "1c", 0.5, 0.5, 0], ["Mg", "2e", 0, 0.5, 0.5], ["Mg", "2f", 0, 0.5, 0], ["Mg", "4j", 0.2502, 0.2502, 0], ["Mg", "4k", 0.2524, 0.2524, 0.5], ["Mg", "8s", 0.2524, 0, 0.2477], ["Mg", "8t", 0.2503, 0.5, 0.2498], ["Cd", "1b", 0, 0, 0.5], ["Zn", "1d", 0.5, 0.5, 0.5], ["O", "2g", 0, 0, 0.2364], ["O", "2h", 0.5, 0.5, 0.2463], ["O", "4i", 0, 0.5, 0.248], ["O", "4l", 0.2519, 0, 0], ["O", "4m", 0.2635, 0, 0.5], ["O", "4n", 0.2503, 0.5, 0], ["O", "4o", 0.2492, 0.5, 0.5], ["O", "8r", 0.2499, 0.2499, 0.2505]], "relaxed_in": "r²SCAN", "starting_structure": "a calculated one from the Materials Project"}, "ground_state": {"method": "r²SCAN", "program": "dft", "energy_above_hull_meV_per_atom": 17, "magnetic_order": "none"}, "run_times": {"this_property": ["r²SCAN relaxation in a fixed cell for the elastic constants (64 atoms, 36 k-points, 3 steps): 4 s on one H100 GPU.", "r²SCAN relaxation in a fixed cell for the elastic constants, 2 runs (64 atoms, 36 k-points, 3 steps): 31 to 56 s each on 16 vCPUs.", "r²SCAN relaxation in a fixed cell for the elastic constants (64 atoms, 36 k-points, 4 steps): 99 s on 4 vCPUs (Intel Xeon 6975P-C).", "Together these used 30 vCPU-minutes and 4 s of an H100."]}}